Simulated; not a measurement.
{"material": "amorphous Hf₅₂Zr₂₄Ta₁₅Al₉ oxide", "nominal_atomic_percent": {"Al": 2.97, "Hf": 17.16, "O": 67.0, "Ta": 4.95, "Zr": 7.92}, "how_its_cells_were_made": "The learned potential PET-MAD-S 1.6 cooled 6 melts of about 100 atoms (starting temperature 4400 to 4500 K) at 96 to 99 K/ps, with its pressure corrected to DFT's, to 45% of their starting temperature, and then to 300 K in a few ps. VASP, in r²SCAN+rVV10 without spin, then relaxed each glass's atoms and volume at 0 K. Springs kept the hot anions from pairing. So fast a quench leaves more disorder than a real glass has, and the composition may really crystallise or unmix.", "cell": "Number 6 of 6. One cell's values scatter about the glass's.", "atoms_in_the_cell": {"Al": 3, "Hf": 17, "O": 67, "Ta": 5, "Zr": 8}, "structure": {"method": "A learned potential's quench, last relaxed in r²SCAN+rVV10 by our DFT code.", "cubic_cell_side_angstrom": 10.745, "positions_angstrom": {"Al": [[9.37, 3.98, 10.51], [1.82, 3.92, 0.9], [2.75, 9.92, 3.93]], "Hf": [[10.22, 6.82, 4.65], [3.64, 8.98, 0.43], [5.94, 0.31, 2.99], [8.79, 6.68, 8.77], [5.38, 7.74, 3.23], [4.98, 1.2, 5.88], [3.39, 4.05, 6.26], [4.2, 5.77, 10.59], [4.58, 2.2, 0.18], [9.08, 0.83, 0.79], [6.23, 10.54, 8.46], [1.61, 0.85, 10.4], [6.98, 9.07, 0.54], [5.63, 6.87, 7.44], [1.2, 7.09, 9.52], [10.69, 10.64, 5.13], [8.14, 1.69, 5.93]], "O": [[10.17, 6.43, 10.46], [2.26, 9.82, 5.87], [8.28, 4.8, 9.33], [8.53, 5.96, 3.64], [9.21, 6.0, 6.35], [5.06, 3.38, 5.27], [10.51, 4.43, 4.39], [8.22, 3.63, 5.22], [6.46, 1.92, 7.25], [0.29, 3.39, 10.56], [3.52, 0.36, 0.21], [10.16, 8.3, 8.68], [5.97, 1.42, 9.68], [1.3, 8.52, 0.27], [4.26, 0.3, 7.81], [8.25, 10.65, 7.32], [2.04, 5.27, 10.39], [8.96, 4.75, 1.31], [0.82, 9.45, 3.77], [7.43, 7.94, 7.67], [0.18, 10.63, 7.15], [9.18, 2.02, 2.35], [2.55, 9.5, 2.14], [8.86, 2.82, 7.6], [2.82, 3.8, 4.23], [6.48, 7.25, 5.28], [3.9, 6.02, 6.2], [8.38, 2.47, 10.39], [5.46, 9.32, 9.93], [10.25, 2.04, 5.37], [6.06, 10.21, 6.4], [3.35, 4.22, 8.25], [6.8, 3.91, 3.16], [1.72, 7.44, 7.62], [4.19, 0.29, 4.15], [3.68, 8.33, 4.29], [1.06, 3.32, 2.39], [2.09, 10.1, 9.07], [0.06, 5.14, 8.3], [9.62, 8.56, 5.41], [7.12, 7.61, 2.0], [1.32, 3.77, 6.43], [7.92, 7.48, 10.38], [3.2, 7.43, 9.87], [6.49, 5.02, 7.01], [5.45, 3.89, 10.17], [10.54, 7.39, 2.56], [10.34, 0.51, 9.77], [6.59, 1.4, 4.56], [2.6, 2.66, 10.58], [3.61, 4.28, 1.46], [1.39, 6.8, 5.06], [9.37, 9.34, 1.25], [7.29, 0.18, 1.46], [5.54, 6.37, 9.29], [5.11, 2.04, 2.08], [6.58, 9.35, 3.92], [4.44, 7.13, 1.33], [8.74, 0.05, 4.84], [0.46, 0.36, 1.32], [3.1, 1.86, 6.33], [5.2, 9.44, 1.81], [5.21, 5.73, 3.67], [7.99, 10.19, 9.74], [1.47, 1.07, 4.16], [1.55, 1.74, 8.47], [4.28, 8.31, 7.18]], "Ta": [[0.5, 9.18, 1.87], [2.4, 0.28, 7.45], [1.13, 2.93, 4.21], [9.63, 10.09, 8.52], [2.82, 7.66, 6.11]], "Zr": [[1.5, 3.78, 8.79], [7.01, 3.18, 8.88], [4.73, 3.84, 3.16], [8.92, 6.8, 1.44], [8.79, 3.8, 3.11], [7.58, 9.05, 5.66], [9.98, 4.14, 6.53], [6.85, 5.22, 5.0]]}}, "density": {"method": "The volume that VASP's r²SCAN+rVV10 gave after the learned potential's quench.", "known_error": "It was 4% from the measured density (root mean square) in 45 oxide glasses and dense films.", "g_per_cm3": 7.79}, "thermal_conductivity": {"method": "Calculated by the harmonic theory of Allen and Feldman, in r²SCAN+rVV10 without spin, by our plane-wave PAW DFT code. That relaxed the cell's atoms again at its volume, to 0.003 eV/Å, and found its force constants by perturbation theory, at 500 eV and Γ. They were interpolated to 4×4×4 wavevectors, with the long-ranged forces of the Born charges. A mode's diffusivity sums its couplings to the others by the heat flux, and we gave that sum's delta function a Gaussian's standard deviation of 1.1 meV, which is four spacings of the lower half of the modes. The modes have Bose–Einstein statistics, and the structure is frozen at every temperature. Anharmonicity, the long free paths of sound waves, any electrons' heat and a film's interfaces are left out.", "known_error": "It usually reads low, and it failed its check on films. For about 55 bulk oxide glasses at room temperature, it gave a median 0.8 of the measured value, and 0.65 to 1.1 for eight in ten. About a quarter of those were measured as diffusivities, which we multiplied by our own heat capacities. For 19 oxide and nitride films the median was 0.8 too, but that range was 0.5 to 1.6, and it predicted the changes between one laboratory's films no better than assuming none. In–Zn and In–Ga–Zn oxides read 0.45 to 0.75, and no oxide of Hf or Zr could be checked. Other temperatures are nearly unchecked, and the cold values can be much lower still, as Si₃N₄'s was at 100 K.", "at_300_k_w_per_m_k": 0.879, "along_x_y_and_z_at_300_k_w_per_m_k": [0.894, 0.844, 0.898], "by_temperature_w_per_m_k": {"100 K": 0.418, "150 K": 0.589, "200 K": 0.718, "250 K": 0.812, "300 K": 0.879, "400 K": 0.963, "500 K": 1.01, "600 K": 1.04}}, "dielectric_response": {"method": "Perturbation theory in r²SCAN+rVV10 by our DFT code, on a shifted 2×2×2 mesh, with the ions' part from the harmonic modes at Γ. One soft mode can dominate that part in a cell.", "known_error": "These weren't themselves checked against measurements. In 356 oxide cells both constants were a median 2% above those of a method in VASP, whose static constant erred by about 25% against measured oxides. That one was 1.6 to 1.8 times too high for five of nine films with much La or Zr, and only 0.4 to 0.6 of the four highest measured constants, those of Nb₂O₅, SrTa₂O₆, LaLuO₃ and a bismuth borate.", "electronic_dielectric_constant": 4.42, "static_dielectric_constant": 23.0, "mean_born_charges_e": {"Al": 3.31, "Hf": 5.1, "O": -2.48, "Ta": 5.91, "Zr": 5.03}}, "run_times": ["r²SCAN+rVV10 relaxation, perturbation theory with a field and Allen–Feldman sums in our DFT code (100 atoms): 788 s on 16 vCPUs (AMD EPYC)."]}